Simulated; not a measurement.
{"formula": "Ca3AlN3", "space_group": "P2_1/c", "property": "point defect", "of": {"defect": "Si on Al's site"}, "method": {"name": "r²SCAN supercell at one k-point, searched from several starting structures in PBEsol, corrected for its size, and set against HSE06's band edges", "program": "VASP 6.6.1, with our DFT code for the band edges and the permittivity, and pydefect 0.10.1 for the correction"}, "notes": ["Charges from +1 to −1 were calculated, in a supercell of 112 atoms whose images lie 12.2 Å apart. There, at one mean-value k-point, away from Γ, VASP relaxed eleven defect structures with PBEsol, and then, with r²SCAN, the best at each charge that the defect held. A relaxation stops, often at its first step in the second functional, once it is predicted to gain under 4 meV more in the first or 8 meV in the second, and that gain is counted. One that runs out of steps may have up to 50 meV left. The size correction (after Kumagai and Oba) uses a static permittivity of 15 to 22 by axis.", "The remaining notes are on the crystal's structure and ground state.", "The gap in r²SCAN is typically 20 to 30% too narrow, by our tests."], "caution": "Some of these results are doubtful; see the notes after them.", "values": {"host_band_gap_eV": 3.64, "stable_charges": [1, -1], "further_charges_may_be_stable": true, "transition_levels": [{"charges": "+1/-1", "above_valence_band_eV": 3.6, "below_conduction_band_eV": 0.04}], "formation_energy_with_fermi_level_at_valence_band_top_eV": {"+1": -1.51, "-1": 5.68}, "formation_energy_with_fermi_level_in_mid_gap_eV": 0.31, "growth_for_these_energies": {"favours_the_defect": "most", "chemical_potentials_from_elements_at_0_K_eV": {"Si": -2.63, "Al": -1.91}, "in_equilibrium_with": ["solid Ca₃Al₂N₄ from the Materials Project", "solid Ca₂N from the Materials Project", "solid Ca₇SiN₆ from the Materials Project"]}}, "structure": {"cell": {"a": 6.854, "b": 6.099, "c": 9.761, "beta": 93.83}, "sites": [["Ca", "4e", 0.076, 0.1419, 0.1495], ["Ca", "4e", 0.3529, 0.7175, 0.8047], ["Ca", "4e", 0.3729, 0.2069, 0.9238], ["Al", "4e", 0.1601, 0.5904, 0.0601], ["N", "4e", 0.1033, 0.0389, 0.3823], ["N", "4e", 0.2585, 0.6242, 0.5288], ["N", "4e", 0.3397, 0.0685, 0.6762]], "relaxed_in": "r²SCAN", "starting_structure": "a calculated one from the Materials Project"}, "ground_state": {"method": "r²SCAN", "program": "our DFT code", "energy_above_hull_meV_per_atom": 0, "magnetic_order": "none"}, "notes_on_the_results": {"notes": ["Aligned by the mean electrostatic potential, HSE06's valence-band top lies 0.52 eV below r²SCAN's, and its conduction-band bottom 0.01 eV above r²SCAN's, whose gap is 3.10 eV with the supercell's settings. Unless it is said below, a deep level stays put while those edges move, so its depth changes by that edge's shift.", "The level (+1/−1) is where those two charges cross, but the charge 0 may be stable between them, since the search for a trapped electron found only one that has at most a quarter of its orbital on any one atom, and whose depth this method can't give. The charge of −1 may not be stable at all, since the state at a charge of 0 may lie lower.", "At a charge of +1, it has 4 N at 1.76 to 1.81 Å, where Al had 4 N at 1.88 to 1.95 Å. At a charge of −1, it has 3 N at 1.75 to 1.83 Å, where Al had 4 N at 1.88 to 1.95 Å (of which 1 N is now 3.19 Å away), and lies 0.8 Å off the site.", "These further numbers aren't settled. At a charge of 0 the search for a trapped electron found one that is bound by 0.30 eV, but only 14% of it lies on its leading atom. The distortion that traps the electron costs 0.61 eV, so that its light would peak at 2.74 eV.", "N₂ is taken as no richer than at 1000 K and 1 bar, and all else is at 0 K. With the Fermi level less than 1.51 eV above the valence-band top its energy is below zero, so it would form until it had pushed the Fermi level back.", "The level (+1/−1) lies so near the conduction-band bottom that the charge −1 may not be stable. Only the nearest neighbours are listed, so longer bonds may be left out. HSE06 often makes so wide a gap too narrow, by a few tenths of an eV or, in the widest, by over 2 eV, so levels may lie further from one edge or both than is given, and one just inside the true gap may be missed. The edges' error also passes into the formation energies of charged states, and of those with a shallow or localised carrier."], "on_the_method": {"known_error": "Twenty donors' levels were 0.15 eV from measured ones on average, but the seven deeper than 0.1 eV were 0.4 off and the worst 1.4; formation energies were 0.5 eV off for Schottky and Frenkel pairs, nearly all in halides, and a like calculation of neutral oxygen vacancies was 0.8 eV off."}}, "run_times": {"this_property": ["Our DFT code, r²SCAN single point (28 atoms, 24 k-points): 16 s on 4 vCPUs (AMD EPYC).", "Our DFT code, HSE06 single point with band energies (28 atoms, 18 k-points, bands at 6 k-points): 2.1 min on 16 vCPUs (AMD EPYC).", "Our DFT code, r²SCAN single point with band energies (28 atoms, 48 k-points, bands at 4 k-points): 11 s on 16 vCPUs (AMD EPYC).", "Our DFT code, r²SCAN DFPT Γ-point phonons, permittivity and Born charges with their ground state (28 atoms, 24 k-points, further k-points of its own for the field's response): 81 s on 16 vCPUs (AMD EPYC).", "pydefect, finite-size charge corrections, 17 runs: 2 to 8 s each on 4 vCPUs, summing to 53 s.", "Its runs, timed or not, include those on the perfect crystal, and any on an element, but not those behind its hull of competing phases."]}}